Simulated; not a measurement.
{"material": "amorphous Hf₀.₈Y₀.₂O₁.₃₈N₀.₃₅ on 4H-SiC", "family": "amorphous insulators on GaN and silicon carbide", "design": {"channel": "4H-SiC", "host": "Hf", "guest": "Y", "share": 0.2, "nitrogen": 0.2}, "what": "one cell of amorphous Hf₀.₈Y₀.₂O₁.₃₈N₀.₃₅", "formula": "Hf30Y7N13O51", "method": "Quenched from the melt with the learned potential PET-MAD, which also gave the vibrations, and relaxed with its cell in r²SCAN (our DFT code). The gap with vibrations is from one snapshot, so its difference from the gap at rest is noisy. A gap is at Γ. It passes over one filled level for every 20 anions, and up to as many empty ones that are spread over fewer than ten atoms. The optical permittivity is from r²SCAN in VASP.", "check_against_measurements": {"summary": "Barriers for holes were compared with 18 photoemission values from three groups, mostly of simple oxides on GaN. A change of insulator within one group's values was 0.63 eV off, against 1.03 eV for predicting no change, but among the metal oxides alone it was hardly better than predicting no change. Barriers for electrons failed the same check (1.6 eV off, no better than no change), and oxynitrides, the interface's own dipole and the other properties are unchecked.", "properties": {"barrier for holes": {"bar": "missed, with an error in a change of 0.63 eV, where 0.5 was allowed and predicting no change gives 1.03", "least_change_taken_as_resolved": "0.65 eV"}}, "failed": {"barrier for electrons": "an error in a change of 1.63 eV, against a bar of 0.50 and 1.60 for predicting no change"}}, "known_limit": "Against 12 measured cases on GaN and SiC, ten of this method's conduction edges were within about 0.8 eV, as often high as low. MgO's was about 3 eV too low, and that of an oxide of Al and Ti 1.5 eV too high. So a change in the barrier for electrons between insulators was no better than predicting none.", "caveats": ["By our own rule, a cell is partly crystallised if its cations' strongest Bragg peak is over half a perfect crystal's. Glassy ones have 0.15 to 0.4 of it, and some lie between.", "The hybrid's gaps of these glasses can miss those of real films by about 2 eV either way. Silica's is 9.9 eV against a measured 8.9 (Afanas'ev and Stesmans, 2000), and MgO's barriers on GaN are 2.3 eV for holes and 0.1 for electrons, against a measured 1.2 and 2.8 (Supardan and colleagues, 2019)."], "quench_ps": 13.8, "partly_crystallised": false, "density_g_cm3": 8.309, "optical_permittivity_zz": 4.527, "gap_ev": {"r2scan": 3.599, "hse06": 4.465, "dielectric_dependent_pbe0": 4.974, "dielectric_dependent_pbe0_with_vibrations": 4.821}, "cations": {"Hf": {"anions_around": 6.0, "median_bond_angstrom": 2.119}, "Y": {"anions_around": 6.714, "median_bond_angstrom": 2.324}}, "largest_force_left_ev_angstrom": 0.06, "structure_from_learned_potential": {"lattice_angstrom": [[11.154, 0.0, 0.0], [0.0, 11.154, 0.0], [0.0, 0.0, 11.154]], "sites_fractional": [["Hf", 0.1355, 0.8678, 0.5089], ["Hf", 0.3991, 0.8847, 0.1323], ["O", 0.4335, 0.0989, 0.4404], ["Y", 0.6413, 0.6753, 0.1466], ["Hf", 0.1762, 0.6684, 0.3009], ["O", 0.481, 0.5478, 0.739], ["O", 0.5406, 0.2654, 0.7666], ["Hf", 0.018, 0.5312, 0.8465], ["O", 0.6992, 0.4772, 0.6449], ["O", 0.2428, 0.8274, 0.6421], ["Hf", 0.9221, 0.4966, 0.2709], ["N", 0.1405, 0.8987, 0.907], ["O", 0.0052, 0.3587, 0.9147], ["Y", 0.7688, 0.4401, 0.0093], ["Hf", 0.4297, 0.1391, 0.8707], ["Hf", 0.2007, 0.0529, 0.0157], ["Y", 0.9717, 0.1153, 0.5218], ["O", 0.754, 0.2485, 0.9502], ["O", 0.846, 0.5518, 0.8676], ["N", 0.2679, 0.2372, 0.8853], ["Hf", 0.2935, 0.1449, 0.5555], ["O", 0.6064, 0.0695, 0.9166], ["O", 0.1189, 0.4408, 0.7237], ["O", 0.3488, 0.0594, 0.7104], ["N", 0.4438, 0.2222, 0.0549], ["O", 0.1291, 0.1865, 0.6325], ["O", 0.0505, 0.1198, 0.8831], ["N", 0.2914, 0.0301, 0.1913], ["Hf", 0.8882, 0.7612, 0.4012], ["O", 0.7906, 0.1737, 0.4626], ["Hf", 0.7899, 0.3589, 0.5428], ["Hf", 0.2898, 0.8924, 0.8058], ["N", 0.9835, 0.169, 0.3307], ["Hf", 0.8211, 0.2168, 0.2835], ["Hf", 0.593, 0.3921, 0.3188], ["O", 0.6531, 0.3487, 0.1494], ["O", 0.7836, 0.3899, 0.3527], ["O", 0.4521, 0.726, 0.0347], ["N", 0.6339, 0.0449, 0.6515], ["Hf", 0.2969, 0.4198, 0.4082], ["Hf", 0.7162, 0.9067, 0.9024], ["O", 0.8263, 0.0396, 0.8334], ["O", 0.3277, 0.5685, 0.2981], ["O", 0.997, 0.6852, 0.2414], ["Hf", 0.6321, 0.8697, 0.5912], ["O", 0.0514, 0.0098, 0.1176], ["N", 0.7779, 0.0869, 0.1564], ["O", 0.1802, 0.034, 0.4506], ["O", 0.3034, 0.4942, 0.0176], ["O", 0.2797, 0.7724, 0.4107], ["Hf", 0.1165, 0.2727, 0.7893], ["O", 0.0667, 0.7062, 0.4625], ["Hf", 0.4185, 0.1544, 0.2603], ["Hf", 0.9917, 0.9577, 0.8165], ["O", 0.6756, 0.8551, 0.0626], ["O", 0.527, 0.0277, 0.1599], ["Hf", 0.5132, 0.401, 0.6318], ["O", 0.0258, 0.9484, 0.6452], ["N", 0.2266, 0.7671, 0.1457], ["Hf", 0.6309, 0.1786, 0.0784], ["O", 0.6567, 0.9582, 0.4222], ["O", 0.4962, 0.7612, 0.5413], ["O", 0.5829, 0.5706, 0.3041], ["O", 0.8307, 0.246, 0.6806], ["O", 0.6224, 0.5685, 0.9751], ["O", 0.8847, 0.5748, 0.4387], ["O", 0.7763, 0.7955, 0.268], ["Hf", 0.5213, 0.6676, 0.8685], ["Y", 0.9426, 0.1888, 0.0367], ["Hf", 0.2712, 0.6644, 0.9981], ["Y", 0.7827, 0.6402, 0.7057], ["O", 0.9739, 0.9162, 0.4196], ["N", 0.6403, 0.7867, 0.7807], ["O", 0.9703, 0.3664, 0.528], ["O", 0.9773, 0.6195, 0.6852], ["N", 0.3674, 0.9817, 0.9526], ["N", 0.3398, 0.7191, 0.8317], ["O", 0.2488, 0.2356, 0.3619], ["O", 0.8118, 0.5664, 0.1523], ["O", 0.9067, 0.3414, 0.1609], ["Hf", 0.2953, 0.3215, 0.0435], ["Hf", 0.6114, 0.1278, 0.4868], ["Hf", 0.6719, 0.9415, 0.2389], ["Y", 0.3434, 0.6535, 0.6323], ["N", 0.5155, 0.8105, 0.2585], ["O", 0.1062, 0.4881, 0.3355], ["O", 0.1564, 0.2216, 0.113], ["O", 0.09, 0.6423, 0.9642], ["N", 0.6044, 0.3162, 0.4986], ["O", 0.2221, 0.5328, 0.5333], ["Hf", 0.1401, 0.112, 0.2772], ["Hf", 0.455, 0.6878, 0.3743], ["O", 0.352, 0.3148, 0.5696], ["Hf", 0.7044, 0.169, 0.7771], ["O", 0.6064, 0.1861, 0.2954], ["Hf", 0.0447, 0.526, 0.5438], ["Y", 0.0233, 0.8065, 0.0757], ["O", 0.4449, 0.5148, 0.4947], ["O", 0.8896, 0.8369, 0.9131], ["O", 0.7819, 0.7787, 0.5551], ["O", 0.4214, 0.345, 0.2819]]}, "structure_after_r2scan": {"lattice_angstrom": [[11.45, -0.236, -0.115], [-0.236, 11.142, 0.153], [-0.115, 0.153, 10.935]], "sites_fractional": [["Hf", 0.1015, 0.8795, 0.5259], ["Hf", 0.3933, 0.8828, 0.1354], ["O", 0.4387, 0.1001, 0.4511], ["Y", 0.642, 0.6769, 0.1368], ["Hf", 0.1808, 0.6588, 0.313], ["O", 0.4661, 0.5515, 0.7297], ["O", 0.544, 0.2662, 0.7665], ["Hf", 0.0252, 0.5262, 0.848], ["O", 0.6966, 0.4968, 0.6475], ["O", 0.2362, 0.8386, 0.634], ["Hf", 0.9194, 0.4953, 0.2678], ["N", 0.127, 0.9041, 0.902], ["O", 0.0162, 0.3537, 0.9146], ["Y", 0.7604, 0.446, 0.0101], ["Hf", 0.4288, 0.1374, 0.8746], ["Hf", 0.1995, 0.0569, 0.0178], ["Y", 0.9723, 0.1618, 0.5334], ["O", 0.7488, 0.2563, 0.9523], ["O", 0.8615, 0.5481, 0.8788], ["N", 0.274, 0.2315, 0.8984], ["Hf", 0.296, 0.143, 0.5546], ["O", 0.6, 0.0719, 0.9179], ["O", 0.1262, 0.4456, 0.7229], ["O", 0.3486, 0.058, 0.7155], ["N", 0.4477, 0.2145, 0.0588], ["O", 0.142, 0.1921, 0.64], ["O", 0.0535, 0.1253, 0.8872], ["N", 0.2914, 0.0234, 0.199], ["Hf", 0.8874, 0.7495, 0.3945], ["O", 0.7914, 0.1828, 0.4669], ["Hf", 0.7847, 0.3852, 0.5418], ["Hf", 0.2776, 0.8921, 0.8065], ["N", 0.9864, 0.173, 0.3339], ["Hf", 0.8261, 0.2172, 0.2863], ["Hf", 0.5895, 0.3855, 0.3133], ["O", 0.6428, 0.3527, 0.1414], ["O", 0.7785, 0.3905, 0.3455], ["O", 0.4525, 0.721, 0.0314], ["N", 0.6531, 0.0385, 0.6601], ["Hf", 0.303, 0.4102, 0.4101], ["Hf", 0.7063, 0.9163, 0.8863], ["O", 0.8318, 0.0595, 0.8643], ["O", 0.3202, 0.554, 0.2857], ["O", 0.9986, 0.6832, 0.2456], ["Hf", 0.6408, 0.8619, 0.5835], ["O", 0.0564, 0.0017, 0.1247], ["N", 0.7731, 0.0911, 0.161], ["O", 0.1807, 0.0254, 0.4555], ["O", 0.3148, 0.4862, 0.0035], ["O", 0.3023, 0.744, 0.4156], ["Hf", 0.1321, 0.2759, 0.798], ["O", 0.0735, 0.7049, 0.4728], ["Hf", 0.4205, 0.1422, 0.2637], ["Hf", 0.9794, 0.9656, 0.8171], ["O", 0.6816, 0.8607, 0.0518], ["O", 0.5261, 0.0242, 0.1674], ["Hf", 0.5182, 0.4083, 0.6333], ["O", 0.0007, 0.9682, 0.6401], ["N", 0.2298, 0.7613, 0.1475], ["Hf", 0.6279, 0.1788, 0.0822], ["O", 0.6548, 0.9655, 0.4197], ["O", 0.5084, 0.7511, 0.5314], ["O", 0.5798, 0.5624, 0.2888], ["O", 0.8194, 0.2713, 0.6868], ["O", 0.6276, 0.5779, 0.957], ["O", 0.8844, 0.5634, 0.4437], ["O", 0.7675, 0.7892, 0.272], ["Hf", 0.5123, 0.669, 0.8586], ["Y", 0.9284, 0.1904, 0.0234], ["Hf", 0.2794, 0.6546, 0.0006], ["Y", 0.7921, 0.6574, 0.7319], ["O", 0.9795, 0.9021, 0.3909], ["N", 0.6288, 0.7884, 0.7715], ["O", 0.9671, 0.3624, 0.5317], ["O", 0.976, 0.6116, 0.6849], ["N", 0.3572, 0.9784, 0.9579], ["N", 0.3305, 0.7204, 0.8276], ["O", 0.245, 0.2302, 0.3773], ["O", 0.8096, 0.5727, 0.1517], ["O", 0.9007, 0.345, 0.155], ["Hf", 0.3101, 0.3188, 0.0599], ["Hf", 0.6181, 0.1305, 0.4928], ["Hf", 0.6702, 0.9354, 0.2372], ["Y", 0.336, 0.6675, 0.6169], ["N", 0.5211, 0.8041, 0.25], ["O", 0.0926, 0.4884, 0.3379], ["O", 0.1689, 0.2182, 0.1246], ["O", 0.1, 0.6367, 0.9671], ["N", 0.6108, 0.3212, 0.5028], ["O", 0.2249, 0.526, 0.524], ["Hf", 0.1319, 0.1008, 0.2816], ["Hf", 0.4598, 0.6742, 0.3658], ["O", 0.3617, 0.3122, 0.5754], ["Hf", 0.7023, 0.1789, 0.7808], ["O", 0.605, 0.1901, 0.2979], ["Hf", 0.0508, 0.5212, 0.5473], ["Y", 0.0447, 0.7974, 0.08], ["O", 0.4493, 0.5068, 0.4821], ["O", 0.8648, 0.8296, 0.8606], ["O", 0.7887, 0.7773, 0.5537], ["O", 0.4158, 0.3347, 0.272]]}, "run_times": ["r²SCAN and HSE06 on the channel's crystal in our DFT code (8 atoms): 8 s on 16 vCPUs (Intel Xeon).", "melt, quench and vibrations of the glass with PET-MAD, 6 runs (101 atoms): 1,137 to 1,659 s each on 4 vCPUs (AMD EPYC, Intel Xeon).", "r²SCAN relaxation of the glass in our DFT code, 6 runs (101 atoms): 248 to 1,466 s each on 16 vCPUs (Intel Xeon).", "levels of the glass in our DFT code, once with HSE06 and twice with dielectric-dependent PBE0, 6 runs (101 atoms): 626 to 1,851 s each on 16 vCPUs (Intel Xeon).", "melt and quench of the insulator on the channel with PET-MAD, 10 runs (274 atoms): 930 to 1,544 s each on 16 vCPUs (AMD EPYC, Intel Xeon).", "r²SCAN relaxation of the stack in our DFT code, 10 runs (370 atoms): 264 to 999 s each on 16 vCPUs (Intel Xeon)."]}